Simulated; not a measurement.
{"formula": "Cr(BF4)F", "space_group": "C2/c", "property": "lattice thermal conductivity", "of": {"temperature_K": 600}, "method": {"name": "the phonons' Boltzmann equation with three-phonon, four-phonon and isotope scattering but none by spins, and wave-like tunnelling between branches, on forces from r²SCAN+U", "program": "The DFT code, phono3py 4.13 and FourPhonon 1.3, with our own scripts for the force constants", "known_error": "In our tests near 300 K, some in PBEsol, crystals that were too anharmonic for this method or had imaginary modes came out at 0.3 to 4 times the measured value."}, "notes": ["The crystal is taken as perfectly ordered, and any mixing of its elements on one kind of site, as in a solid solution, would usually lower the conductivity, and greatly if their masses differ widely.", "The forces are those of the ferromagnetic state that was calculated, at 0 K. Heat that the spins carry is left out, and so is their scattering of phonons. That scattering would lower the lattice's part, above all where the spins are disordered. In our test at 300 K, MnF₂, MnO and MnTe, and NiO and Fe₂O₃ with a U, came out at 0.7 to 1.4 times their measured conductivities, but Cr₂O₃ at 3.4 times.", "An element's sites are numbered in the order in which the structure lists them.", "Wavevectors q are in the reciprocal axes of the conventional cell.", "The remaining notes are on the crystal's structure and ground state.", "In our tests on five chlorides and bromides, the gap in r²SCAN with a U was up to 1.5 eV too narrow. We have tested no fluoride, whose gap may be several eV too narrow.", "r²SCAN+U can choose the wrong magnetic order, or give one to a crystal that really has none."], "caution": "Some of these results are doubtful; see the notes after them.", "values": {"conductivity_W_per_m_K": null}, "structure": {"cell": {"a": 7.384, "b": 8.145, "c": 7.166, "beta": 117.02}, "sites": [["Cr", "4a", 0, 0, 0], ["B", "4e", 0, 0.3331, 0.25], ["F", "4e", 0, 0.9099, 0.25], ["F", "8f", 0.0798, 0.23, 0.1448], ["F", "8f", 0.1552, 0.4279, 0.3953]], "relaxed_in": "r²SCAN+U (U = 1 eV on Cr)", "starting_structure": "a calculated one from the Alexandria database"}, "ground_state": {"method": "r²SCAN+U", "program": "dft", "energy_above_hull_meV_per_atom": 0, "magnetic_order": "ferromagnetic", "kind_of_order_is_decided_in_this_method": false}, "notes_on_the_results": {"notes": ["The conductivity isn't settled, since at 600 K the calculated widths of its phonons are on average 49.7% of their frequencies, counting none as over 100%, and we trust this perturbation theory only up to 8%. Without four-phonon scattering, whose calculated rates are unsure once they are so high, the mean width would be 11.7%. The fitted force constants give no imaginary phonon.", "The solution itself came to 1.51 W/(m K), as a mean over directions. That and the figures below may be far off, and count as no values. In our tests, crystals that were too anharmonic mostly came out at 0.4 to 0.9 times their measured conductivities, but CuI at 4 times. The force constants were fitted to the forces in 100 randomly displaced supercells, with Born charges found by perturbation theory with PBEsol+U, on the crystal as relaxed in that, with a U of 2.8 eV on Cr.", "By direction, the solution came to 1.32 W/(m K) along a, 1.45 along b and 1.73 along c, and its principal values are 1.31, 1.45 and 1.77. The lowest lies 9° from a.", "The heat capacity is 2.70 MJ/(m³ K). In displacements as large as classical thermal motion's, the cubic forces are 24% of the harmonic ones. The strongest bonds set that figure, which says little of a loosely held atom. Over all the modes, most of which carry little heat, the phonons' widths are on average 49.7% of their frequencies, and would be 11.7% without four-phonon scattering. Four-phonon collisions make 43% of the scattering of those that carry the heat.", "Half of the heat is carried by phonons below 350 cm⁻¹, and nine tenths below 530, in a spectrum that reaches 1194 and whose widest gap runs from 783 to 949. Half is carried by free paths of over 0.55 nm, in modes that hold 2.6% of the heat capacity. Half is carried by phonons that are faster than 3.4 km/s, and half by those that live longer than 0.13 ps. These medians follow whichever modes still carry the heat, so more scattering can raise them.", "By frequency, in steps of 100 cm⁻¹ from zero, the shares of the heat are 10, 8, 11, 35, 25 and 8%, with 3% above 600. By branch, counted from the lowest at each wavevector, the first 6 carry 3, 5, 0, 0, 0 and 0%, and the other 36 together 91%.", "These are the 8 modes with the largest shares of the heat on this mesh of 490 wavevectors, each with its number of equivalent wavevectors, its frequency, speed and lifetime, and their joint share: branch 2 at q = (0, 0, 1/7), ×2, 15 cm⁻¹, 2.9 km/s, 0.78 ps, 0.8%; branch 2 at q = (1/7, 0, −1/7), ×2, 13 cm⁻¹, 2.7 km/s, 0.88 ps, 0.7%; branch 26 at q = (1/7, 1/5, 2/7), ×4, 414 cm⁻¹, 4.8 km/s, 0.20 ps, 0.7%; branch 26 at q = (3/7, 1/5, −2/7), ×4, 415 cm⁻¹, 4.8 km/s, 0.19 ps, 0.6%; branch 26 at q = (2/7, 1/5, −2/7), ×4, 415 cm⁻¹, 4.9 km/s, 0.18 ps, 0.6%; branch 26 at q = (0, 1/5, 2/7), ×4, 414 cm⁻¹, 4.9 km/s, 0.18 ps, 0.6%; branch 26 at q = (1/7, 1/5, −2/7), ×4, 415 cm⁻¹, 5.0 km/s, 0.18 ps, 0.6%; branch 2 at q = (0, 1/5, 0), ×2, 14 cm⁻¹, 1.6 km/s, 1.5 ps, 0.6%. The modes nearest Γ also stand for the longer waves that the mesh misses, so their shares, and those of the lowest frequencies, depend on the mesh. The four-phonon rates are sampled at random, so the lifetime and share of a mode that is scattered mostly that way can be far off.", "It would be 23% higher without four-phonon scattering, the same with one isotope of each element, and 1% lower by relaxation times, which treat every collision as resisting the flow. Tunnelling between modes gives 91% of it, or 1.4 W/(m K), which is left out of the shares of the heat above. In grains of 100 nm, whose walls scatter every phonon, it is 1.51 W/(m K), or 100% as much. That includes 1.4 W/(m K) of tunnelling, which was calculated again with the walls' scattering added to the modes' widths. Of the heat in those grains, tunnelling aside, half is carried below 350 cm⁻¹ and nine tenths below 530, and the lowest three branches carry 8%. With tunnelling, the conductivity within such a grain is 1.32 W/(m K) along a, 1.45 along b and 1.73 along c. Tunnelling isn't calculated again for the mean values without four-phonon scattering and with one isotope of each element, but is held at 1.4 W/(m K).", "By the fitted force constants, the lowest optical mode at Γ is 33 cm⁻¹, with 96% of its kinetic energy on F (69% on F3 and 23% on F2); and the lowest mode of the waves that double the cell, at q = (1/2, 1/2, 0), is 22 cm⁻¹, with 60% of its kinetic energy on F (26% on F2 and 21% on F3) and 34% on Cr. Under 40 cm⁻¹ the fit can be off by tens of cm⁻¹, and can hide a weak instability. A mode can be low because its atoms are heavy, so these shares needn't show which atom is held most loosely.", "At 600 K its phonons are strongly damped. Heat then also shifts their frequencies, which is left out, and can change the value by a third or more. The widths and the four-phonon share may be too high, and the conductivity too low, since the crystal has stiff bonds, with phonons up to 1194 cm⁻¹, and where such bonds swing, as in a molecular ion, this method can overstate four-phonon scattering.", "A separate calculation of its harmonic spectrum, by frozen waves, found no imaginary mode at its own wavevectors.", "The remaining notes are on the crystal's structure and ground state.", "The lowest calculated mixture of competing phases rests on the fitted energy of Cr, with which that metal's compounds are usually off by 0.1 eV for each of its atoms, and seldom by over 0.3. Alloys and other metal-rich compounds of Cr are left out in r²SCAN+U, and one of them might lower the mixture.", "The magnetic order is undecided, since the lowest states are too close to rank with confidence.", "The gap depends on the order: in r²SCAN+U and on the same k-points, another state, with opposed spins and no net moment, has a gap that is 0.07 eV wider."]}, "run_times": {"this_property": ["Drawing of randomly displaced supercells: 2 s on 4 vCPUs (AMD EPYC).", "r²SCAN+U single point, 100 runs (spin-polarised): from 11 s (70 atoms, 4 k-points) to 47 s (70 atoms, 12 k-points) on 16 vCPUs (AMD EPYC), summing to 32 min.", "r²SCAN+U single point, 4 runs (42 atoms, 4 k-points, spin-polarised): 26 to 30 s each on 4 vCPUs (AMD EPYC), summing to 1.9 min.", "PBEsol+U single point, 4 runs (14 atoms, spin-polarised): from 8 s (30 k-points, light settings) to 10 s (45 k-points) on 4 vCPUs (AMD EPYC), summing to 35 s.", "PBEsol+U search for the lowest filling of the orbitals, 2 runs (14 atoms, 18 k-points, spin-polarised, light settings): 5 s each on 4 vCPUs (AMD EPYC).", "PBEsol+U relaxation, 3 runs (14 atoms, spin-polarised): from 12 s (45 k-points, 8 steps) to 13 s (180 k-points, 2 steps) on 16 vCPUs (AMD EPYC), summing to 38 s.", "PBEsol+U single point with band energies, 2 runs (14 atoms, 180 k-points, spin-polarised): 9 s (bands at 5 k-points) and 17 s (bands at 107 k-points) on 16 vCPUs (AMD EPYC).", "PBEsol+U DFPT permittivity and Born charges with their ground state (14 atoms, 100 k-points, further k-points of its own for the field's response, spin-polarised): 31 s on 16 vCPUs (AMD EPYC).", "phono3py and FourPhonon, phonon Boltzmann transport with three-phonon scattering and randomly sampled four-phonon processes, after a fit of force constants to given forces (14 atoms, 490 three-phonon q-points): 5.2 min on 16 vCPUs (Intel Xeon).", "Together these used 11 vCPU-hours."]}}